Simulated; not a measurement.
{"formula": "BaV3O8", "space_group": "P2_1/m", "property": "vacancy", "of": {"defect": "Ba vacancy", "charge": 0}, "method": {"name": "r²SCAN+U (U = 1 eV on V) supercell, relaxed in a fixed cell", "program": "dft"}, "notes": ["It is in an antiferromagnetic supercell of 96 atoms that repeats every 9.9 Å.", "In the compound the chemical potential of Ba is at most its element's, and wherever it is lower, the vacancy costs less by as much.", "Only the neutral defect was calculated, though in a crystal with a gap a charged one may cost less.", "The remaining notes are on the crystal's structure and ground state.", "r²SCAN+U can choose the wrong magnetic order, or give one to a crystal that really has none.", "A U can give moments to a compound with one d electron that really has none, as it does the metal SrVO₃, and VO₂, whose ions really pair."], "structure": {"cell": {"a": 7.436, "b": 5.542, "c": 8.218, "beta": 107.18}, "sites": [["Ba", "2e", 0.2142, 0.25, 0.4021], ["V", "2e", 0.0716, 0.25, 0.8645], ["V", "2e", 0.5844, 0.25, 0.8175], ["V", "2e", 0.7054, 0.25, 0.2807], ["O", "2e", 0.1687, 0.25, 0.0698], ["O", "2e", 0.5669, 0.25, 0.0114], ["O", "2e", 0.8191, 0.25, 0.813], ["O", "2e", 0.827, 0.25, 0.4833], ["O", "4f", 0.1335, 0.5021, 0.7742], ["O", "4f", 0.4766, 0.003, 0.6995]], "relaxed_in": "r²SCAN+U (U = 1 eV on V)", "starting_structure": "a calculated one from the Materials Project"}, "values": {"formation_energy_with_its_atom_put_in_its_element_eV": 8.08, "element_as": "bcc Ba (space group Im-3m)", "change_of_net_moment_muB": 0.0}, "ground_state": {"method": "r²SCAN+U", "program": "dft", "energy_above_hull_meV_per_atom": 0, "magnetic_order": "antiferromagnetic"}, "notes_on_the_results": {"notes": ["Relaxing moves the nearest atoms: 10 O by between 0.09 Å inwards and 0.26 Å outwards. The only distance that shortens by 0.4 Å or more, to under 3.6 Å, is O–O, from 3.69 to 3.27 Å.", "The crystal's gap in r²SCAN+U is 1.73 eV, and the vacancy leaves 4.0 empty states in it, about 0.9 eV above the valence band. Further empty levels lie down to about 0.2 eV under the conduction band, and its filled levels lie up to about 0.1 eV above the valence band.", "If Ba's charge in the crystal is +2, as was assumed, its vacancy leaves two holes. A U can hold them on single atoms, so relaxations were started with them on chosen atoms, and with none chosen. In the lowest, they go mainly to 1 V at 3.6 Å and 1 V at 3.7 Å from the empty site. The moment within those atoms' spheres is 0.0 μB, against 0.7 in the crystal. Of the three starts, one ended in that state. The start on 1 V at 3.6 Å and 1 V at 6.9 Å ended with them on 1 V at 3.6 Å and 1 V at 6.9 Å, 0.21 eV higher. The start with none chosen ended with them partly on 1 V at 3.6 Å and 2 V at 3.7 Å, 0.17 eV higher. No start put a lone hole on a single anion. Other placements may be lower.", "A learned potential (PET-OMat) gave DFT its first guess, and found no other low minimum by pushing the atoms around this vacancy. Two further starting structures for DFT had a new bond between two of the vacancy's anions. Those gave no clearly lower form."]}, "run_times": {"this_property": ["The learned potential PET-OMat, relaxations of a supercell with a vacancy (95 atoms, 1 defect position): 7.2 min on 16 vCPUs (AMD EPYC).", "r²SCAN+U relaxation in a fixed cell, 10 runs (4 k-points, spin-polarised): from 90 s (96 atoms, 7 steps) to 8.0 min (95 atoms, 15 steps) on 16 vCPUs (AMD EPYC), summing to 36 min.", "r²SCAN+U single point, 4 runs (spin-polarised): from 14 s (48 atoms, 8 k-points) to 2.6 min (95 atoms, 16 k-points) on 16 vCPUs (AMD EPYC), summing to 5.5 min.", "Together these used 13 vCPU-hours.", "Its runs, timed or not, include those on the perfect crystal, but not any shared ones behind its element's energy."]}}